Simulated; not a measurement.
{"formula": "ScIrPtZn", "space_group": "Pmmm", "property": "relaxed structure and formation energy", "method": {"name": "r²SCAN", "program": "our DFT code", "known_error": "On alloys and other crystals with few anions or none in our tests, it missed measured formation enthalpies by 0.05 eV per atom and volumes by 1.5% on average. Its competing phases and elements may have used one too. Put on one zero, their energies agreed within 0.13 meV per atom in nine of ten, but about one magnetic run in fifty ended in another state."}, "notes": ["A learned potential took the relaxation's first steps, and DFT finished it. No distortion of lower symmetry was looked for, except any that an order of spins or orbitals brings, so the crystal may be unstable against one.", "The values with spin–orbit coupling rest on a further run, with no atom moved. All the others leave it out. In our tests on six compounds, our DFT code and VASP differed by 0.01 eV per atom on average in the coupling's effect on the formation energy.", "The hull is built from a list of measured and predicted phases of these elements, in the same method. Most of those were relaxed by a learned potential and then loosely by DFT, which in a few left the potential's cell as it was.", "In our tests the cohesive energies of 22 transition metals missed by 0.4 eV per atom on average, and a compound carries its elements' errors in proportion.", "The states at the Fermi level are averaged over about 0.1 eV.", "Our list of phases has no other structure of this formula, so none was compared."], "structure": {"cell": {"a": 3.556, "b": 4.098, "c": 4.175}, "sites": [["Sc", "1a", 0, 0, 0], ["Ir", "1f", 0.5, 0.5, 0], ["Pt", "1d", 0.5, 0, 0.5], ["Zn", "1g", 0, 0.5, 0.5]], "relaxed_in": "r²SCAN", "before_relaxation": {"source": "a calculated one from the Alexandria database", "space_group": "Pmmm", "cell": {"a": 3.59, "b": 4.134, "c": 4.2}, "sites": [["Sc", "1a", 0, 0, 0], ["Ir", "1f", 0.5, 0.5, 0], ["Pt", "1d", 0.5, 0, 0.5], ["Zn", "1g", 0, 0.5, 0.5]]}}, "values": {"formation_energy_eV_per_atom": -0.898, "energy_above_hull_meV_per_atom": 0, "cohesive_energy_eV_per_atom": 5.47, "band_gap_eV": 0.0, "states_at_fermi_level_per_eV_per_atom": 0.18, "unenhanced_sommerfeld_coefficient_mJ_per_K2_per_mol_of_atoms": 0.43, "density_g_per_cm3": 13.58, "volume_Å3_per_atom": 15.21, "magnetic_order": "none", "formation_energy_with_spin_orbit_eV_per_atom": -0.873, "band_gap_with_spin_orbit_eV": 0.0, "states_at_fermi_level_with_spin_orbit_per_eV_per_atom": 0.17, "dimensions_of_bonding": 3, "is_polar": false, "nearest_neighbours_Å": {"Pt–Zn": 2.71, "Sc–Ir": 2.71}, "neighbours": {"Sc": "4 Ir at 2.71 Å, 4 Pt at 2.74 Å and 4 Zn at 2.93 Å [cuboctahedron]", "Ir": "4 Sc at 2.71 Å, 4 Zn at 2.74 Å and 4 Pt at 2.93 Å [cuboctahedron]", "Pt": "4 Zn at 2.71 Å, 4 Sc at 2.74 Å and 4 Ir at 2.93 Å [cuboctahedron]", "Zn": "4 Pt at 2.71 Å, 4 Ir at 2.74 Å and 4 Sc at 2.93 Å [cuboctahedron]"}, "shortest_distances_of_other_pairs_Å": {"Sc–Sc": 3.56, "Ir–Ir": 3.56, "Pt–Pt": 3.56, "Zn–Zn": 3.56}, "lowest_mixture_of_other_formulas": [{"formula": "ScPt4Zn3", "space_group": "I4/mmm", "share_of_atoms": 0.5, "formation_energy_eV_per_atom": -0.854, "structure_is_by_analogy": true}, {"formula": "ScIr", "space_group": "Pm-3m", "share_of_atoms": 0.306, "formation_energy_eV_per_atom": -1.122, "structure_is_from": "the Materials Project"}, {"formula": "ScIr2", "space_group": "P6_3/mmc", "share_of_atoms": 0.104, "formation_energy_eV_per_atom": -0.848, "structure_is_from": "OQMD"}, {"formula": "Ir4Zn9", "space_group": "I4/mmm", "share_of_atoms": 0.09, "formation_energy_eV_per_atom": -0.305, "structure_is_from": "our own calculations"}], "energy_above_that_mixture_meV_per_atom": -12}, "notes_on_the_results": {"notes": ["The formation energy is relative to hcp Sc (ferromagnetic in r²SCAN, unlike the real metal; the moments lower it by about 40 meV per atom), fcc Ir, fcc Pt and hcp Zn.", "The ScIr₂ in the mixture lies 37 meV per atom below a measured form, which is in space group Fd-3m (COD 2310175).", "The relaxed crystal is itself among the listed phases, one from Alexandria.", "No lower state came from starting with parallel spins.", "Its electrons could fill whole bands, but these overlap the next by at least 1.83 eV."]}, "run_times": {"relaxation_and_ground_state": ["The learned potential PET-MAD, first guess at the structure, which DFT may not use (4 atoms): 13 s on 4 vCPUs (AMD EPYC).", "Our DFT code, r²SCAN single point, 4 runs (4 atoms): from 11 s (504 k-points, light settings) to 16 s (504 k-points, spin-polarised, light settings) on 4 vCPUs (AMD EPYC), summing to 54 s.", "Our DFT code, r²SCAN relaxation (4 atoms, 600 k-points, 5 steps): 23 s on 4 vCPUs (AMD EPYC).", "Our DFT code, r²SCAN relaxation (4 atoms, 3,432 k-points, 6 steps): 17 s on 16 vCPUs (AMD EPYC).", "Our DFT code, r²SCAN single point with band energies (4 atoms, 720 k-points, bands at 534 k-points): 25 s on 4 vCPUs (AMD EPYC).", "Our DFT code, r²SCAN single point with density of states (4 atoms, 2,304 k-points): 35 s on 4 vCPUs (AMD EPYC).", "Our DFT code, r²SCAN+SOC single point with density of states (4 atoms, 2,304 k-points): 23 s on 16 vCPUs (AMD EPYC).", "Together these used 21 vCPU-minutes."]}}